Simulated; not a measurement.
{"formula": "CuSc2SbO6", "space_group": "R3", "property": "refractive index and optical absorption", "method": {"name": "r²SCAN by independent particles, moved to HSE06's gap, without excitons, local fields, phonons or spin–orbit coupling", "program": "dft", "known_error": "In our tests on 54 crystals with direct gaps over 1.2 eV, it missed the refractive index measured below the gap by 3% on average, while Abbe numbers were about a quarter too high, and absorption near the edge was often only half the measured."}, "notes": ["The onsets share the error of HSE06's gap. In our tests on 80 compounds of Cu or Ag, HSE06 missed the measured gap by 0.35 eV on average, and was usually too narrow.", "The remaining notes are on the crystal's structure and ground state.", "r²SCAN binds monovalent Cu in oxides too weakly against divalent Cu and the metal, by about 0.1 eV for each Cu atom in our test against measurement. So it makes Cu₂O unstable against CuO and Cu, though the real one is stable.", "r²SCAN puts Cu's and Ag's filled d levels too high, so such a compound's gap is typically 0.8 to 1.5 eV too narrow, and can close."], "caution": "Some of these results are doubtful; see the notes after them.", "values": {"refractive_index_at_long_wavelengths": 2.05, "electronic_permittivity": 4.18, "refractive_index_at_589_nm": 2.12, "refractive_index_at_589_nm_by_polarisation": {"across c": 2.14, "along c": 2.07}, "birefringence_at_long_wavelengths": 0.059, "birefringence_at_589_nm": 0.075, "abbe_number": null, "onset_of_direct_absorption_at_1_per_μm_eV": 2.88, "onset_above_band_gap_eV": 0.32, "onset_of_direct_absorption_at_10_per_μm_eV": 3.31, "direct_absorption_at_589_nm_per_μm": 0, "efficiency_of_an_ideal_solar_cell_0.5_μm_thick_by_direct_absorption_percent": 5.8}, "structure": {"cell": {"a": 5.327, "c": 14.612}, "sites": [["Cu", "3a", 0, 0, 0], ["Sc", "3a", 0, 0, 0.2355], ["Sc", "3a", 0, 0, 0.7454], ["Sb", "3a", 0, 0, 0.4379], ["O", "9b", 0.0045, 0.3464, 0.1673], ["O", "9b", 0.0233, 0.7262, 0.3453]], "relaxed_in": "r²SCAN", "starting_structure": "a calculated one from the Alexandria database"}, "ground_state": {"method": "r²SCAN", "program": "dft", "energy_above_hull_meV_per_atom": 103, "magnetic_order": "none"}, "notes_on_the_results": {"notes": ["Every transition is moved up by 1.39 eV, which makes the least direct gap 2.70 eV, as in HSE06. The band gap in HSE06 is 2.56 eV, and without phonons nothing is absorbed between the two.", "The transition across r²SCAN's least direct gap, at Γ, is weak: its Kane energy 2|p|²/m is 0.13 eV, as a mean over polarisations (0.19 across c and 0.00 along c). That is summed over the 2 transitions within about 0.03 eV of the lowest. No transition at that point up to 3.0 eV higher has a mean Kane energy of 1 eV.", "Some polarisation reaches 1 per μm at 2.76 eV, and at 3.21 eV all of them do, a spread of 0.45 eV. By axis, it is first reached at 2.76 eV across c and 3.21 eV along c.", "Up to 10 eV, the mean ε₂, smoothed by 0.1 eV, has 5 peaks, of which the lowest in energy and the most prominent are 1.4 at 3.4 eV, 2.1 at 4.3 eV, 2.2 at 4.9 eV and 5.0 at 8.6 eV.", "The mean index rises by 0.0736 from 656 to 486 nm, for an Abbe number of 15.2, which doesn't count, since the crystal absorbs at or near those wavelengths.", "Sunlight (AM1.5G) offers 5.5 mA/cm² above the band gap of 2.56 eV, of which a film 500 nm thick on a mirror, with no reflection at its front, absorbs 2.8 by direct transitions. With only the radiative loss of a perfect absorber with that gap, a film's efficiency would be 5.8%. That is as uncertain as the absorption near the edge.", "The shift exceeds the gap that it corrects, so the strength of the absorption near the edge is uncertain. If p, d or f levels of Sb form a band edge, spin–orbit coupling mixes them, which can brighten a weak or forbidden transition, though not one that parity forbids, and can shrink the spread between polarisations.", "Spin–orbit coupling, which is left out, narrows the least direct gap by 0.10 eV, and may move the onsets by as much."]}, "run_times": {"this_property": ["HSE06 single point with band energies (10 atoms, 5×5×5 k-mesh, bands at 4 k-points): 27 s on 16 vCPUs (AMD EPYC).", "r²SCAN single point with independent-particle optics (10 atoms, 162 k-points, 81-point k-mesh for the optics, 84 bands, k·p interpolation between the k-points): 33 s on 4 vCPUs (AMD EPYC).", "r²SCAN single point with independent-particle optics (10 atoms, 162 k-points, 1 k-point for the optics, 24 empty bands): 19 s on 4 vCPUs (AMD EPYC).", "Together these used 11 vCPU-minutes."]}}